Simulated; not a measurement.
{"formula": "HgCdSeS", "space_group": "R3m", "property": "point defect", "of": {"defect": "Li on Cd's site"}, "method": {"name": "r²SCAN+rVV10 supercell at one k-point, searched from several starting structures in PBEsol, corrected for its size, and set against HSE06's band edges", "program": "VASP 6.6.1, with our DFT code for the band edges and the permittivity, and pydefect 0.10.1 for the correction", "known_error": "Twenty-four acceptors' levels were 0.26 eV from measured ones on average, and mostly too deep; formation energies were 0.5 eV off for Schottky and Frenkel pairs, nearly all in halides, and a like calculation of neutral oxygen vacancies was 0.8 eV off."}, "notes": ["Only the nearest neighbours are listed, so longer bonds may be left out.", "The remaining notes are on the crystal's structure and ground state.", "The ground state's two gaps alone don't show whether spin–orbit coupling has inverted the bands."], "caution": "Some of these results are doubtful; see the notes after them.", "structure": {"cell": {"a": 4.239, "c": 20.782}, "sites": [["Hg", "3a", 0, 0, 0], ["Cd", "3a", 0, 0, 0.4917], ["Se", "3a", 0, 0, 0.6192], ["S", "3a", 0, 0, 0.1227]], "relaxed_in": "r²SCAN+rVV10", "starting_structure": "a calculated one from the Alexandria database"}, "values": {"host_band_gap_eV": 0.69, "stable_charges": [0, -1], "transition_levels": [{"charges": "0/-1", "above_valence_band_eV": 0.03, "below_conduction_band_eV": 0.66, "kind": "shallow acceptor"}], "formation_energy_with_fermi_level_at_valence_band_top_eV": {"0": 0.63, "-1": 0.66}, "formation_energy_with_fermi_level_in_mid_gap_eV": 0.31, "growth_for_these_energies": {"favours_the_defect": "most", "chemical_potentials_from_elements_at_0_K_eV": {"Li": -2.27, "Cd": -1.57}, "in_equilibrium_with": ["the phases into which the crystal would decompose, in its place", "elemental S", "solid CdS from the Materials Project", "solid Li₂S from the Materials Project"]}}, "ground_state": {"method": "r²SCAN+rVV10", "program": "our DFT code", "energy_above_hull_meV_per_atom": 37, "magnetic_order": "none"}, "notes_on_the_results": {"notes": ["Charges from +1 to −1 were calculated, in a supercell of 48 atoms whose images lie 11.2 Å apart. There, at one mean-value k-point, away from Γ, VASP relaxed ten defect structures with PBEsol, and then, with r²SCAN+rVV10, the best at each charge that the defect held. A relaxation stops, often at its first step in the second functional, once it is predicted to gain under 4 meV more in the first or 8 meV in the second, and that gain is counted. One that runs out of steps may have up to 50 meV left. The size correction (after Kumagai and Oba) uses a static permittivity of 13.1 to 15.6 by axis, from our DFT code's perturbation theory with r²SCAN. That functional gives this crystal a direct gap of only 0.21 eV, so the permittivity is a rough one, from a coarse k-mesh that avoids the points of high symmetry.", "Aligned by the mean electrostatic potential, HSE06's valence-band top lies 0.26 eV below r²SCAN+rVV10's, and its conduction-band bottom 0.28 eV above r²SCAN+rVV10's, whose gap is 0.16 eV with the supercell's settings. These values leave out spin–orbit coupling, which narrows the ground state's gap by 0.08 eV. Unless it is said below, a deep level stays put while those edges move, so its depth changes by that edge's shift.", "The level (0/−1) is shallow: no deeper state of its hole was found by a search that began in PBEsol, and a hydrogen-like model with a calculated band mass of 0.51 free-electron masses binds it by roughly 0.032 eV.", "At a charge of −1, it has 3 S at 2.45 to 2.50 Å and 1 Se at 2.58 Å, where Cd had 3 S at 2.56 Å and 1 Se at 2.65 Å.", "These energies put the crystal 37 meV per atom above its competing phases of other formulas, so it is taken as level with them, which narrows the chemical potentials' range or fixes them.", "With the Fermi level at the valence-band top, the formation energy is 1.49 eV at a charge of +1. By these runs that charge is never stable, and in a larger cell the defect may not keep it.", "With the Fermi level less than 0.03 eV below the conduction-band bottom its energy is below zero, so it would form until it had pushed the Fermi level back.", "The remaining notes are on the crystal's structure and ground state.", "In r²SCAN+rVV10, a gap as narrow as this crystal's is often half the real one, or less."]}, "run_times": {"this_property": ["Our DFT code, r²SCAN single point, 2 runs (4 atoms): 6 s (108 k-points) and 12 s (392 k-points) on 4 vCPUs (AMD EPYC).", "Our DFT code, r²SCAN single point with band energies, 4 runs (4 atoms, 242 k-points): from 7 s (bands at 12 k-points) to 20 s (bands at 150 k-points) on 4 vCPUs (AMD EPYC), summing to 45 s.", "Our DFT code, HSE06 single point with band energies, 2 runs (4 atoms, 196 k-points): 29 s (bands at 1 k-point) and 58 s (bands at 3 k-points) on 16 vCPUs (AMD EPYC).", "Our DFT code, r²SCAN single point with band energies (4 atoms, 196 k-points, bands at 4 k-points): 8 s on 4 vCPUs (Intel Xeon Platinum 8488C).", "Our DFT code, r²SCAN DFPT permittivity and Born charges with their ground state (4 atoms, 108 k-points): 4.6 min on 4 vCPUs (Intel Xeon Platinum 8259CL).", "Our DFT code, r²SCAN DFPT Γ-point phonons with their ground state (4 atoms, 108 k-points): 3.9 min on 4 vCPUs (Intel Xeon 6975P-C).", "pydefect, finite-size charge corrections, 9 runs: 2 to 3 s each on 4 vCPUs (AMD EPYC), summing to 22 s.", "Its runs, timed or not, include those on the perfect crystal, and any on an element, but not those behind its hull of competing phases."]}}